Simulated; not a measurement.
{"formula": "MgTa2S4", "space_group": "Imm2", "property": "relaxed structure and formation energy", "method": {"name": "r²SCAN", "program": "dft", "known_error": "On compounds other than oxides and halides in our tests, it missed measured formation enthalpies by 0.06 eV per atom and volumes by 1.6% on average. Its competing phases and elements may have used one too. Put on one zero, their energies agreed within 0.13 meV per atom in nine of ten, but about one magnetic run in fifty ended in another state."}, "notes": ["A learned potential took the relaxation's first steps, and DFT finished it. No distortion of lower symmetry was looked for, except any that an order of spins or orbitals brings, so the crystal may be unstable against one.", "The values with spin–orbit coupling rest on a further run, with no atom moved. All the others leave it out.", "The hull is built from a list of measured and predicted phases of these elements, in the same method. Most of those were relaxed by a learned potential and then loosely by DFT, which in a few left the potential's cell as it was.", "In our tests the cohesive energies of 22 transition metals missed by 0.4 eV per atom on average, and a compound carries its elements' errors in proportion.", "A label such as S1 counts that element's sites, in the structure's order.", "The formation energy is relative to hcp Mg, bcc Ta and orthorhombic S₈."], "caution": "Some of these results are doubtful; see the notes after them.", "values": {"formation_energy_eV_per_atom": -1.33, "energy_above_hull_meV_per_atom": 50, "cohesive_energy_eV_per_atom": 5.54, "band_gap_eV": 0.29, "gap_is_direct": false, "least_direct_gap_eV": 0.67, "density_g_per_cm3": 6.66, "volume_Å3_per_atom": 18.33, "magnetic_order": "none", "formation_energy_with_spin_orbit_eV_per_atom": -1.323, "band_gap_with_spin_orbit_eV": 0.24, "least_direct_gap_with_spin_orbit_eV": 0.46, "dimensions_of_bonding": 3, "is_polar": true, "nearest_neighbours_Å": {"Ta–S": 2.47, "Mg–S": 2.56}, "neighbours": {"Mg": "6 S (2 at 2.56 and 4 at 2.62 Å) [MgS₆ trigonal prism]", "Ta": "6 S at 2.47 to 2.51 Å and 6 Ta (4 at 3.32 and 2 at 3.35 Å) [TaS₆ trigonal prism]", "S1": "3 Ta (2 at 2.47 and 1 at 2.49 Å) and 1 Mg at 2.56 Å", "S2": "3 Ta (1 at 2.48 and 2 at 2.51 Å) and 2 Mg at 2.62 Å"}, "shortest_distances_of_other_pairs_Å": {"Mg–Mg": 3.35, "Mg–Ta": 3.37}, "lowest_mixture_of_other_formulas": [{"formula": "MgTa3S6", "space_group": "P6_322", "share_of_atoms": 0.794, "formation_energy_eV_per_atom": -1.378, "structure_is_by_analogy": true}, {"formula": "MgS", "space_group": "Fm-3m", "share_of_atoms": 0.127, "formation_energy_eV_per_atom": -1.677, "structure_is_from": "the Materials Project"}, {"formula": "Ta3S2", "space_group": "Aem2", "share_of_atoms": 0.079, "formation_energy_eV_per_atom": -0.88, "structure_is_from": "the Materials Project"}], "energy_above_that_mixture_meV_per_atom": 47}, "structure": {"cell": {"a": 3.345, "b": 13.377, "c": 5.734}, "sites": [["Mg", "2a", 0, 0, 0], ["Ta", "4d", 0, 0.2522, 0.0098], ["S", "4d", 0, 0.1326, 0.677], ["S", "4d", 0, 0.3687, 0.674]], "relaxed_in": "r²SCAN", "before_relaxation": {"source": "a calculated one, made by putting other elements into a structure from the Materials Project or the Crystallography Open Database and relaxing it with the learned potential PET-OMat", "space_group": "Imm2", "cell": {"a": 3.353, "b": 13.451, "c": 5.756}, "sites": [["Mg", "2a", 0, 0, 0], ["Ta", "4d", 0, 0.2521, 0.0119], ["S", "4d", 0, 0.1328, 0.6787], ["S", "4d", 0, 0.3682, 0.6763]]}}, "notes_on_the_results": {"notes": ["With a gap as narrow as this crystal's, r²SCAN can put the wrong valley lowest, as it does in Ge.", "Through its 6 S, Mg shares faces with 2 Ta, edges with 2 Mg, and corners with 12 Ta. Through its 6 S, Ta shares a face with 1 Mg, edges with 6 Ta, and corners with 6 Mg.", "The crystal lies 50 meV per atom above another structure of this formula, one from our own calculations in space group Pnnm. That structure has a formation energy of −1.380 eV per atom and 17.9 Å³ per atom, and is listed with 14 atoms in its primitive cell. On its own mesh of k-points, that structure's gap is 0.7 eV in r²SCAN (a full calculation, which looks between those k-points, may find it up to 1 eV narrower, or closed).", "No moments survive from a start with parallel spins.", "The band gap is indirect, from the zone-boundary point k = (0, 1, 0) to a point near k = (0.15, 0, 0.46). The least direct gap lies at a point near k = (0.32, 0.01, 0). Here k is in the reciprocal axes of the conventional cell.", "In r²SCAN, a gap as narrow as this crystal's is often half the real one, or less."]}, "run_times": {"relaxation_and_ground_state": ["r²SCAN single point, 4 runs (7 atoms): from 9 s (96 k-points) to 21 s (432 k-points) on 4 vCPUs (AMD EPYC), summing to 62 s.", "r²SCAN relaxation (7 atoms, 135 k-points, 6 steps): 17 s on 4 vCPUs (AMD EPYC).", "r²SCAN single point with band energies, 3 runs (7 atoms, 200 k-points): from 14 s (bands at 37 k-points) to 27 s (bands at 172 k-points) on 4 vCPUs (AMD EPYC), summing to 61 s.", "r²SCAN+SOC single point with band energies (7 atoms, 96 k-points, bands at 13 k-points): 22 s on 4 vCPUs (AMD EPYC).", "Together these used 11 vCPU-minutes."]}}